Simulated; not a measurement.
{"series": "Cr adatoms at a B step (with a triangular microfacet) of metals' close-packed faces", "what_changes": "the substrate's metal", "about": "These values are gathered from the members' own records, and the series may have further members that aren't given here. A pair of members is compared in the methods that have both. The methods disagree on it if two put it in opposite orders, each by more than any stated margin, and it's otherwise too close to tell if one is within that margin. Signs are counted likewise. A percentage is null where the mean size is within the margin. Agreement between methods doesn't show that they're right.", "quantities": [{"quantity": "barrier for hopping along the step's foot, in eV"}, {"quantity": "Ehrlich–Schwoebel barrier, by a hop, in eV"}, {"quantity": "Ehrlich–Schwoebel barrier, by exchange, in eV"}, {"quantity": "energy at the step's foot, from the terrace, in eV", "methods_and_checks": ["Plane-wave PAW in the DFT code. Sites and paths were searched on a learned potential that was corrected to each member's first method, and were converged in every semilocal one, while any hybrid's values are single points. The steps lie only four to six rows apart, and wider terraces weren't tried. That, the slab's thinness and its k-mesh can each move a small value by a large part of itself. It is negative where the step's foot binds the adatom more strongly than the terrace does. It wasn't checked against measurements."], "members": [{"member": "Mg(0001)", "note": "Its own record lists a doubt, and the adatom is only metastable on the surface.", "PBEsol": -0.781}, {"member": "Al(111)", "note": "Its own record lists a doubt, and the adatom is only metastable on the surface.", "PBEsol": -0.959}, {"member": "Ti(0001)", "note": "Its own record lists a doubt, and the adatom is only metastable on the surface.", "PBEsol": -0.714}, {"member": "Co(0001)", "note": "Its own record lists a doubt."}, {"member": "fcc Co(111)", "note": "Its own record lists a doubt."}, {"member": "Ni(111)"}, {"member": "Cu(111)", "PBEsol": -0.711}, {"member": "Zr(0001)", "note": "Its own record lists a doubt.", "PBEsol": -0.628}, {"member": "Ru(0001)", "note": "Its own record lists a doubt."}, {"member": "Rh(111)", "note": "Its own record lists a doubt.", "PBEsol": -0.781}, {"member": "Pd(111)", "note": "Its own record lists a doubt, and the adatom is only metastable on the surface.", "PBEsol": -0.943}, {"member": "Ag(111)", "PBEsol": -0.654}, {"member": "Hf(0001)", "note": "Its own record lists a doubt.", "PBEsol": -0.674}, {"member": "Re(0001)", "note": "Its own record lists a doubt.", "PBEsol": -0.631}, {"member": "Os(0001)", "note": "Its own record lists a doubt."}, {"member": "Ir(111)", "note": "Its own record lists a doubt.", "PBEsol": -0.784}, {"member": "Pt(111)", "note": "Its own record lists a doubt.", "PBEsol": -0.806}, {"member": "Au(111)", "PBEsol": -0.77}]}, {"quantity": "adsorption energy at the step's foot, in eV", "methods_and_checks": ["Plane-wave PAW in the DFT code. Sites and paths were searched on a learned potential that was corrected to each member's first method, and were converged in every semilocal one, while any hybrid's values are single points. The steps lie only four to six rows apart, and wider terraces weren't tried. That, the slab's thinness and its k-mesh can each move a small value by a large part of itself. An adsorption energy is from the clean slab and the free atom, and is negative where the atom binds. Against 26 measured adsorption energies of metal atoms, nearly all on metals, r²SCAN+rVV10's median error is 26% (0.53 eV; always guessing the measured median gives 15%), and it binds too strongly in 21. That misses our mark of 10%."], "members": [{"member": "Mg(0001)", "note": "Its own record lists a doubt, and the adatom is only metastable on the surface.", "PBEsol": -2.427}, {"member": "Al(111)", "note": "Its own record lists a doubt, and the adatom is only metastable on the surface.", "PBEsol": -3.202}, {"member": "Ti(0001)", "note": "Its own record lists a doubt, and the adatom is only metastable on the surface.", "PBEsol": -4.062}, {"member": "Co(0001)", "note": "Its own record lists a doubt."}, {"member": "fcc Co(111)", "note": "Its own record lists a doubt."}, {"member": "Ni(111)"}, {"member": "Cu(111)", "PBEsol": -3.257}, {"member": "Zr(0001)", "note": "Its own record lists a doubt.", "PBEsol": -3.609}, {"member": "Ru(0001)", "note": "Its own record lists a doubt.", "PBEsol": -4.137}, {"member": "Rh(111)", "note": "Its own record lists a doubt.", "PBEsol": -4.348}, {"member": "Pd(111)", "note": "Its own record lists a doubt, and the adatom is only metastable on the surface.", "PBEsol": -4.284}, {"member": "Ag(111)", "PBEsol": -2.774}, {"member": "Hf(0001)", "note": "Its own record lists a doubt.", "PBEsol": -3.767}, {"member": "Re(0001)", "note": "Its own record lists a doubt.", "PBEsol": -4.051}, {"member": "Os(0001)", "note": "Its own record lists a doubt.", "PBEsol": -4.293}, {"member": "Ir(111)", "note": "Its own record lists a doubt.", "PBEsol": -4.663}, {"member": "Pt(111)", "note": "Its own record lists a doubt.", "PBEsol": -4.593}, {"member": "Au(111)", "PBEsol": -3.464}], "agreement": {"margin": 0.02, "all methods": {"on_each_member's_sign": {"agree": 16, "disagree": 0}, "on_each_pair's_order": {"agree": 111, "disagree": 4, "too_close_to_tell": 5}}}}]}